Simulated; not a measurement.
{"formula": "La2O2(SO4)", "space_group": "C2/c", "property": "sound speeds, the Debye temperature, and rough estimates of the thermal conductivity", "method": {"name": "Christoffel's equation for sound, starting from the crystal as relaxed in r²SCAN+D4", "program": "dft", "run_in": "r²SCAN+D4", "by_quantity": ["Debye temperature, longitudinal speed of sound, transverse speed of sound: r²SCAN+D4, from the elastic constants"], "in_general": "The elastic constants, from strained cells in the ground state's own method, give the speeds and the Debye temperature. Cahill's model gives the conductivity of a glass, and Slack's formula a rough one for the crystal, with no scattering calculated and the anharmonicity guessed from Poisson's ratio. In our test on 51 measured crystals, with r²SCAN's elastic constants, Slack's was typically off by a factor of 2.6, either way. The ground state's own program gives the stresses. Our own scripts fit the elastic constants to them, and apply the published formulas."}, "structure": {"cell": {"a": 14.37, "b": 4.274, "c": 8.36, "beta": 107.03}, "sites": [["La", "8f", 0.1671, 0.006, 0.0836], ["S", "4e", 0, 0.4427, 0.25], ["O", "8f", 0.0011, 0.2388, 0.3946], ["O", "8f", 0.089, 0.3645, 0.793], ["O", "8f", 0.2472, 0.4868, 0.6236]], "relaxed_in": "r²SCAN+D4", "starting_structure": "a calculated one from the Materials Project"}, "values": {"longitudinal_sound_speed_of_a_polycrystal_in_km/s": 5.58, "shear_sound_speed_of_a_polycrystal_in_km/s": 2.79, "Debye_mean_of_the_sound_speeds_in_km/s": 3.12, "highest_sound_speed_in_any_direction_in_km/s": 5.86, "lowest_sound_speed_in_any_direction_in_km/s": 2.4, "acoustic_impedance_of_a_polycrystal_in_MRayl": 30.7, "Debye_temperature_from_the_elastic_constants_in_K": 389, "least_lattice_thermal_conductivity_at_300_K_by_Cahill's_model_in_W/(m_K)": 0.96, "lattice_thermal_conductivity_at_300_K_by_Slack's_formula_in_W/(m_K)": 2.3}, "notes_on_the_results": {"notes": ["Sound, from the elastic constants by the DFT code's r²SCAN+D4: in a polycrystal 5.58 km/s lengthwise and 2.79 in shear, from a bulk modulus of 114 GPa, a shear modulus of 42.9 GPa and a density of 5.49 g/cm³. Its acoustic impedance is 30.7 MRayl.", "The three waves' speeds in km/s are 5.49, 2.81 and 2.45 along a; 5.56, 3.45 and 2.40 along b; 5.54, 3.45 and 2.99 along c. Over all directions they range from 2.40 to 5.86.", "Debye temperature: 389 K, from a mean speed of 3.12 km/s, which is over the single crystal's directions and weights the slowest waves most.", "Cahill's model gives 0.96 W/(m K) at 300 K for the conductivity that its lattice would have as a glass, which is roughly the least that it could have.", "Slack's formula gives 2.3 W/(m K) at 300 K, for 18 atoms in the primitive cell and a Grüneisen parameter of 2.00, which is only guessed from Poisson's ratio, 0.33. No scattering of phonons was calculated.", "A scan of these strained cells with the program dftd4 found no sharp step in D4."]}, "run_times": {"this_calculation": ["r²SCAN+D4 relaxation in a fixed cell for the elastic constants, 9 runs (18 atoms, 80 k-points): from 11 s (5 steps) to 57 s (6 steps) on 16 vCPUs, summing to 3.6 min.", "dftd4, D4 dispersion coefficients under strain (18 atoms): 2 s on 4 vCPUs (AMD EPYC).", "Together these used 59 vCPU-minutes."]}}